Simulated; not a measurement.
{"formula": "Th2S3", "space_group": "Pnma", "property": "relaxed structure and ground state", "method": {"name": "B3LYP", "program": "dft", "in_general": "The crystal is relaxed with density functional theory in a plane-wave PAW code, using B3LYP, a hybrid functional that was fitted to molecules, with a fifth of exact exchange, with spin. DFT starts from a learned potential's guess (PET-MAD or PET-OMat) where that lies near the starting structure, and from the starting structure too where the guess goes far. A few collinear magnetic orders are tried wherever a moment survives, and the relaxation keeps the starting symmetry unless such an order lowers it. All this is at 0 K, for perfectly ordered crystals, without zero-point energy, spin–orbit coupling, a Hubbard U or long-range dispersion forces. Here r²SCAN relaxes each crystal first and searches its magnetic orders. B3LYP then relaxes it again on a coarser k-mesh, and its energy is corrected to the usual mesh by the change that r²SCAN shows between the two. In HSE06, where we tested it, that leaves an error of about 2 meV per atom in an insulator, and up to 20 in a metal. Where both functionals give a crystal no moments and a gap of over 0.15 eV, and r²SCAN shows that the coarser mesh displaces its structure, that is corrected in the same way."}, "notes": ["Thorium has no stable isotope, so this crystal is radioactive."], "structure": {"cell": {"a": 10.949, "b": 3.97, "c": 11.279}, "sites": [["Th", "4c", 0.0244, 0.25, 0.1832], ["Th", "4c", 0.1968, 0.25, 0.5177], ["S", "4c", 0.1239, 0.25, 0.9456], ["S", "4c", 0.288, 0.25, 0.1974], ["S", "4c", 0.4439, 0.25, 0.8765]], "relaxed_in": "B3LYP", "starting_structure": "a calculated one from the Materials Project", "before_relaxation": {"space_group": "Pnma", "cell": {"a": 10.877, "b": 3.933, "c": 10.972}, "sites": [["Th", "4c", 0.0184, 0.25, 0.1841], ["Th", "4c", 0.1953, 0.25, 0.5145], ["S", "4c", 0.1241, 0.25, 0.9446], ["S", "4c", 0.2811, 0.25, 0.2023], ["S", "4c", 0.4469, 0.25, 0.8764]]}}, "values": {"volume_Å3_per_atom": 24.51, "density_g_per_cm3": 7.59, "formation_energy_eV_per_atom": -2.195, "band_gap_eV": 0.23, "least_direct_gap_eV": 0.43, "magnetic_order": "none"}, "notes_on_the_results": {"notes": ["Relaxed Th₂S₃: space group Pnma, 20 atoms in the primitive cell, 24.51 Å³ per atom, 7.59 g/cm³", "Neighbours: Th1 has 7 S at 2.89 to 2.97 Å and 2 Th at 3.97 Å. Th2 has 8 S (7 at 2.84 to 3.02 and 1 at 3.75 Å). S1 has 5 Th (1 at 2.89, 2 at 2.91 and 2 at 2.95 Å). S2 has 5 Th (4 at 2.84 to 2.92 and 1 at 3.75 Å). S3 has 5 Th (4 at 2.97 and 1 at 3.02 Å).", "Formation energy: −2.195 eV per atom, from fcc Th (space group Fm-3m) and orthorhombic S₈ (space group Fddd).", "Magnetism: no moments. r²SCAN gives moments, which didn't survive in B3LYP. Weak ones can be lost as a run starts, so that isn't certain.", "r²SCAN had relaxed the crystal to 23.48 Å³ per atom.", "Band gap (B3LYP): 0.23 eV, indirect, from a point near k = (0, 0.33, 0) to a point near k = (0.06, 0.23, 0). At their nearest, the two edges' k-points lie 0.16 Å⁻¹ apart. The least direct gap is 0.43 eV, at a point near k = (0, 0.26, 0). Here k is in the reciprocal axes of the conventional cell. On this structure r²SCAN has no gap."]}, "run_times": {"this_calculation": ["r²SCAN single point, 3 runs (20 atoms): from 40 s (32 k-points) to 43 s (84 k-points, light settings) on 4 vCPUs, summing to 2.1 min.", "r²SCAN single point, 11 runs (20 atoms): from 15 s to 79 s (both of those: 84 k-points, spin-polarised, light settings) on 16 vCPUs, summing to 6.6 min.", "r²SCAN relaxation, 2 runs (20 atoms, 90 k-points, 6 steps): 19 s and 45 s (spin-polarised) on 16 vCPUs (AMD EPYC).", "r²SCAN single point (20 atoms, 84 k-points, spin-polarised, light settings): 2.4 min on 16 vCPUs (Intel Xeon).", "B3LYP single point, 3 runs (20 atoms, 32 k-points): from 4.4 min to 13 min (spin-polarised) on 32 vCPUs, summing to 29 min.", "B3LYP relaxation (20 atoms, 32 k-points, 8 steps): 3.0 min on 32 vCPUs (AMD EPYC).", "r²SCAN single point with band energies (20 atoms, 90 k-points, bands at 120 k-points): 22 s on 16 vCPUs (AMD EPYC).", "B3LYP single point (20 atoms, 32 k-points): 60 s on 32 vCPUs (AMD EPYC).", "B3LYP single point with band energies, 4 runs (20 atoms, 32 k-points): from 43 s (bands at 5 k-points) to 66 s (bands at 10 k-points) on 32 vCPUs (AMD EPYC), summing to 3.5 min.", "Together these used 22 vCPU-hours."]}}